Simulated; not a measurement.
{"formula": "SnP2O6F2", "space_group": "P-3", "property": "quasiparticle band gap", "method": {"name": "G₀W₀ from r²SCAN, without phonons or spin–orbit coupling, but for the values that name the coupling", "program": "dft", "known_error": "In our tests on 11 crystals to which it gave over 7 eV, G₀W₀ from r²SCAN missed the measured band gap by 0.45 eV on average and by up to 0.9, and was too wide in all five oxides and too narrow in three of four fluorides."}, "notes": ["For the gap with spin–orbit coupling, each band edge is moved as the coupling moves it in r²SCAN.", "Excitons absorb light below this gap: by some tens of meV in a covalent semiconductor, by up to several tenths of an eV in an oxide, and by 1 to 4 eV where molecular ions or separate groups, such as NO₂⁻ or VO₄³⁻, hold them.", "The DFT code gives the quasiparticle levels, and our own scripts extrapolate them in plane waves and k-points and interpolate them onto a denser mesh of k-points."], "caution": "The crystal's structure or ground state is in some doubt; see the notes after the results.", "values": {"band_gap_eV": 8.4, "gap_type": "indirect", "valence_top_at": "L", "conduction_bottom_at": "Γ", "least_direct_gap_eV": 8.71, "least_direct_gap_at": "Γ", "numerical_error_eV": 0.08, "quasiparticle_weight_at_valence_top": 0.81, "quasiparticle_weight_at_conduction_bottom": 0.86, "gap_between_the_same_states_in_r²SCAN_eV": 5.44, "gap_between_the_same_states_with_bare_exchange_eV": 15.8, "band_gap_with_spin_orbit_eV": 8.4, "least_direct_gap_with_spin_orbit_eV": 8.71}, "structure": {"cell": {"a": 5.005, "c": 6.66}, "sites": [["Sn", "1a", 0, 0, 0], ["P", "2d", "1/3", "2/3", 0.2386], ["O", "6g", 0.0645, 0.356, 0.1785], ["F", "2d", "1/3", "2/3", 0.4699]], "relaxed_in": "r²SCAN+rVV10", "starting_structure": "a calculated one from the Open Quantum Materials Database"}, "ground_state": {"method": "r²SCAN+rVV10", "program": "dft", "energy_above_hull_meV_per_atom": 0, "band_gap_eV": 5.41, "band_gap_with_spin_orbit_eV": 5.41, "magnetic_order": "none"}, "notes_on_the_results": {"notes": ["G₀W₀ starts from r²SCAN without rVV10, whose gap on this structure is 5.44 eV.", "On 36 k-points, with the screening and the empty bands cut off at 100 eV, G₀W₀'s gap is an unconverged 8.12 eV. Extrapolating the mesh, from 24 and 36 points, changes that by −0.05 eV. Extrapolating the basis, by runs with harder PAW files and cutoffs of up to 260 eV on a coarser mesh, and by a remainder that is fitted to higher cutoffs in small cells, changes it by +0.33 eV. The numerical error is about ±0.08 eV, mostly from the basis.", "Leaving out phonons usually makes so wide a gap wider than the real one, but G₀W₀ itself can fall short here, and the two errors then partly cancel: against measured gaps with the phonons' narrowing removed, G₀W₀ from r²SCAN was 0.3 eV too narrow in MgO and 0.9 in LiF.", "Spin–orbit coupling changes r²SCAN's gap by under 0.02 eV.", "The remaining notes are on the crystal's structure and ground state.", "The crystal's relaxation moved far from the starting structure."]}, "run_times": {"this_property": ["G₀W₀@r²SCAN quasiparticle energies with their ground state, 6 runs (11 atoms): from 8 s (3 k-points, 365 bands, 100 eV screening cutoff) to 29 s (3 k-points, 1,416 bands, 260 eV screening cutoff) on 4 vCPUs (Intel Xeon), summing to 1.8 min.", "r²SCAN+rVV10 single point with band energies (11 atoms, 81 k-points, bands at 10 k-points): 5 s on 4 vCPUs (Intel Xeon).", "r²SCAN single point, 2 runs (11 atoms): 6 s (81 k-points) and 9 s (288 k-points) on 4 vCPUs (AMD EPYC).", "r²SCAN single point with band energies, 2 runs (11 atoms, 81 k-points): 6 s (bands at 25 k-points) and 10 s (bands at 88 k-points) on 4 vCPUs (AMD EPYC).", "r²SCAN+SOC single point with band energies (11 atoms, 81 k-points, with a search for the band edges over many further k-points): 9 s on 16 vCPUs (AMD EPYC).", "Together these used 12 vCPU-minutes."]}}